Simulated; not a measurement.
{"material": "amorphous Si₀.₉Ca₀.₁O₁.₉ on 4H-SiC", "family": "amorphous insulators on GaN and silicon carbide", "design": {"channel": "4H-SiC", "host": "Si", "guest": "Ca", "share": 0.1, "nitrogen": 0}, "what": "one cell of amorphous Si₀.₉Ca₀.₁O₁.₉", "formula": "Ca4O76Si36", "method": "Quenched from the melt with the learned potential PET-MAD, which also gave the vibrations, and relaxed with its cell in r²SCAN (our DFT code). The gap with vibrations is from one snapshot, so its difference from the gap at rest is noisy. A gap is at Γ. It passes over one filled level for every 20 anions, and up to as many empty ones that are spread over fewer than ten atoms. The optical permittivity is from r²SCAN in VASP.", "check_against_measurements": {"summary": "Barriers for holes were compared with 18 photoemission values from three groups, mostly of simple oxides on GaN. A change of insulator within one group's values was 0.63 eV off, against 1.03 eV for predicting no change, but among the metal oxides alone it was hardly better than predicting no change. Barriers for electrons failed the same check (1.6 eV off, no better than no change), and oxynitrides, the interface's own dipole and the other properties are unchecked.", "properties": {"barrier for holes": {"bar": "missed, with an error in a change of 0.63 eV, where 0.5 was allowed and predicting no change gives 1.03", "least_change_taken_as_resolved": "0.65 eV"}}, "failed": {"barrier for electrons": "an error in a change of 1.63 eV, against a bar of 0.50 and 1.60 for predicting no change"}}, "known_limit": "Against 12 measured cases on GaN and SiC, ten of this method's conduction edges were within about 0.8 eV, as often high as low. MgO's was about 3 eV too low, and that of an oxide of Al and Ti 1.5 eV too high. So a change in the barrier for electrons between insulators was no better than predicting none.", "caveats": ["By our own rule, a cell is partly crystallised if its cations' strongest Bragg peak is over half a perfect crystal's. Glassy ones have 0.15 to 0.4 of it, and some lie between.", "The hybrid's gaps of these glasses can miss those of real films by about 2 eV either way. Silica's is 9.9 eV against a measured 8.9 (Afanas'ev and Stesmans, 2000), and MgO's barriers on GaN are 2.3 eV for holes and 0.1 for electrons, against a measured 1.2 and 2.8 (Supardan and colleagues, 2019)."], "quench_ps": 13.8, "partly_crystallised": false, "density_g_cm3": 2.304, "optical_permittivity_zz": 2.208, "gap_ev": {"r2scan": 5.222, "hse06": 6.293, "dielectric_dependent_pbe0": 9.1, "dielectric_dependent_pbe0_with_vibrations": 8.707}, "cations": {"Ca": {"anions_around": 5.0, "median_bond_angstrom": 2.405}, "Si": {"anions_around": 4.028, "median_bond_angstrom": 1.621}}, "largest_force_left_ev_angstrom": 0.028, "structure_from_learned_potential": {"lattice_angstrom": [[11.99, 0.0, 0.0], [0.0, 11.99, 0.0], [0.0, 0.0, 11.99]], "sites_fractional": [["O", 0.8438, 0.8748, 0.8485], ["Si", 0.0004, 0.3542, 0.8639], ["O", 0.2779, 0.0681, 0.5494], ["Si", 0.8336, 0.4477, 0.0033], ["Si", 0.166, 0.0348, 0.4754], ["O", 0.8661, 0.2441, 0.2157], ["O", 0.8272, 0.3115, 0.5376], ["Si", 0.574, 0.298, 0.2527], ["Ca", 0.1801, 0.9353, 0.1947], ["O", 0.3216, 0.3649, 0.8533], ["O", 0.7904, 0.5034, 0.6541], ["O", 0.5543, 0.9729, 0.2568], ["O", 0.4859, 0.8192, 0.6894], ["O", 0.6483, 0.7435, 0.0865], ["Si", 0.4949, 0.1215, 0.8852], ["O", 0.9193, 0.4536, 0.3041], ["O", 0.4903, 0.912, 0.0684], ["Si", 0.6222, 0.2933, 0.9906], ["O", 0.0259, 0.7756, 0.8851], ["O", 0.4818, 0.0267, 0.628], ["O", 0.6076, 0.1774, 0.3116], ["Si", 0.5081, 0.6831, 0.69], ["O", 0.5287, 0.5359, 0.3918], ["Si", 0.2325, 0.6832, 0.0662], ["O", 0.0085, 0.0889, 0.9248], ["O", 0.7458, 0.3441, 0.9853], ["Si", 0.6573, 0.5258, 0.339], ["Ca", 0.7891, 0.2269, 0.3858], ["O", 0.4655, 0.3951, 0.6921], ["Si", 0.4242, 0.5587, 0.4675], ["O", 0.9186, 0.6633, 0.3735], ["Ca", 0.3445, 0.8301, 0.4177], ["Si", 0.3207, 0.324, 0.2492], ["O", 0.3351, 0.6408, 0.9891], ["O", 0.2613, 0.3155, 0.651], ["Si", 0.7418, 0.9582, 0.8498], ["O", 0.5388, 0.3681, 0.9111], ["O", 0.4479, 0.3231, 0.2894], ["O", 0.5138, 0.7715, 0.9177], ["O", 0.4502, 0.645, 0.5709], ["Si", 0.4078, 0.0988, 0.541], ["O", 0.854, 0.0487, 0.3339], ["Si", 0.8008, 0.9673, 0.4233], ["O", 0.4432, 0.621, 0.7935], ["Si", 0.1214, 0.1961, 0.3046], ["O", 0.4532, 0.0513, 0.4217], ["Si", 0.0682, 0.7873, 0.0134], ["Si", 0.798, 0.7113, 0.4149], ["O", 0.2057, 0.9448, 0.3845], ["O", 0.9154, 0.4527, 0.8945], ["O", 0.3646, 0.8553, 0.2434], ["O", 0.5794, 0.2883, 0.1183], ["Si", 0.6487, 0.6056, 0.0819], ["Si", 0.3191, 0.1492, 0.0784], ["O", 0.3559, 0.0553, 0.1695], ["O", 0.066, 0.3115, 0.2581], ["O", 0.7439, 0.4979, 0.4461], ["O", 0.0632, 0.2922, 0.9717], ["O", 0.6717, 0.0166, 0.4436], ["Si", 0.9214, 0.1213, 0.822], ["O", 0.276, 0.4497, 0.2597], ["O", 0.9764, 0.838, 0.6801], ["O", 0.3224, 0.6235, 0.3971], ["O", 0.4626, 0.2067, 0.7857], ["O", 0.3152, 0.2761, 0.1219], ["O", 0.6739, 0.9264, 0.9616], ["O", 0.4864, 0.9959, 0.8393], ["O", 0.9559, 0.495, 0.5099], ["O", 0.1844, 0.1935, 0.8234], ["Si", 0.2166, 0.3188, 0.7781], ["Si", 0.7697, 0.6354, 0.6649], ["Si", 0.5741, 0.0554, 0.3598], ["O", 0.6112, 0.1666, 0.9395], ["O", 0.2494, 0.655, 0.1977], ["O", 0.1983, 0.1129, 0.0289], ["O", 0.4038, 0.1403, 0.9788], ["O", 0.0919, 0.0974, 0.2199], ["O", 0.6601, 0.3798, 0.3117], ["Si", 0.5299, 0.9433, 0.7218], ["Si", 0.9272, 0.7862, 0.7938], ["Si", 0.456, 0.6489, 0.9266], ["Si", 0.4412, 0.9464, 0.1869], ["O", 0.2089, 0.8168, 0.0362], ["O", 0.6942, 0.6622, 0.3471], ["O", 0.4312, 0.231, 0.5443], ["O", 0.0852, 0.9699, 0.5594], ["O", 0.6349, 0.5427, 0.1977], ["O", 0.7972, 0.8417, 0.3807], ["O", 0.3671, 0.4429, 0.5065], ["O", 0.0112, 0.8746, 0.0955], ["O", 0.1001, 0.145, 0.4301], ["O", 0.9293, 0.2543, 0.8049], ["O", 0.1011, 0.6533, 0.0414], ["Si", 0.4499, 0.3396, 0.8148], ["Si", 0.8289, 0.4422, 0.5374], ["Ca", 0.9206, 0.0591, 0.1625], ["Si", 0.3817, 0.3452, 0.5964], ["O", 0.9622, 0.0578, 0.7131], ["O", 0.639, 0.658, 0.6999], ["O", 0.6645, 0.9454, 0.7382], ["O", 0.7975, 0.0815, 0.858], ["O", 0.2523, 0.234, 0.3208], ["O", 0.5424, 0.5756, 0.9999], ["O", 0.8609, 0.9727, 0.5443], ["Si", 0.2344, 0.5698, 0.3019], ["Si", 0.5858, 0.8375, 0.0113], ["O", 0.9222, 0.4208, 0.1001], ["O", 0.7903, 0.7054, 0.5512], ["Si", 0.9419, 0.3534, 0.2155], ["Si", 0.9689, 0.9594, 0.6224], ["Si", 0.979, 0.5432, 0.386], ["Si", 0.1164, 0.1709, 0.9396], ["O", 0.7633, 0.5618, 0.0207], ["O", 0.1051, 0.395, 0.7872], ["O", 0.1115, 0.5635, 0.3553], ["O", 0.8541, 0.678, 0.7628]]}, "structure_after_r2scan": {"lattice_angstrom": [[11.744, 0.201, -0.354], [0.201, 12.128, -0.04], [-0.354, -0.04, 12.094]], "sites_fractional": [["O", 0.8384, 0.8575, 0.8789], ["Si", 0.9744, 0.3476, 0.8469], ["O", 0.2891, 0.0666, 0.5502], ["Si", 0.8298, 0.4411, 0.0015], ["Si", 0.163, 0.0346, 0.4955], ["O", 0.8647, 0.2446, 0.2234], ["O", 0.8651, 0.3245, 0.5276], ["Si", 0.5824, 0.2969, 0.2547], ["Ca", 0.1755, 0.9225, 0.2246], ["O", 0.281, 0.3779, 0.8469], ["O", 0.8243, 0.5172, 0.6379], ["O", 0.5514, 0.9842, 0.26], ["O", 0.4886, 0.8252, 0.6832], ["O", 0.6597, 0.739, 0.0943], ["Si", 0.4825, 0.1209, 0.8954], ["O", 0.9236, 0.4638, 0.2804], ["O", 0.4787, 0.8795, 0.0942], ["Si", 0.6085, 0.2969, 0.9939], ["O", 0.0421, 0.7877, 0.8908], ["O", 0.4994, 0.0324, 0.6283], ["O", 0.6236, 0.1793, 0.3136], ["Si", 0.5194, 0.6906, 0.6829], ["O", 0.534, 0.5266, 0.3962], ["Si", 0.2483, 0.6813, 0.0618], ["O", 0.0147, 0.0814, 0.8824], ["O", 0.7273, 0.3544, 0.9798], ["Si", 0.6592, 0.5249, 0.3369], ["Ca", 0.8085, 0.2192, 0.394], ["O", 0.4488, 0.3918, 0.716], ["Si", 0.4304, 0.5558, 0.4679], ["O", 0.9114, 0.6688, 0.3549], ["Ca", 0.3383, 0.8121, 0.4497], ["Si", 0.3204, 0.3109, 0.2517], ["O", 0.3407, 0.6486, 0.9711], ["O", 0.2435, 0.3327, 0.6367], ["Si", 0.7389, 0.9496, 0.8781], ["O", 0.5005, 0.3687, 0.9356], ["O", 0.453, 0.3172, 0.287], ["O", 0.5192, 0.7784, 0.9194], ["O", 0.4539, 0.6528, 0.5636], ["Si", 0.4169, 0.1068, 0.5442], ["O", 0.8564, 0.0402, 0.318], ["Si", 0.8073, 0.9607, 0.4053], ["O", 0.4586, 0.6314, 0.7841], ["Si", 0.1286, 0.1893, 0.3087], ["O", 0.4638, 0.0777, 0.4241], ["Si", 0.0787, 0.7927, 0.022], ["Si", 0.791, 0.7143, 0.4026], ["O", 0.1852, 0.9267, 0.4199], ["O", 0.8985, 0.4498, 0.8892], ["O", 0.3682, 0.8569, 0.2829], ["O", 0.5874, 0.2824, 0.1228], ["Si", 0.657, 0.6041, 0.0857], ["Si", 0.3136, 0.1302, 0.0804], ["O", 0.3346, 0.0328, 0.1728], ["O", 0.0687, 0.3053, 0.2654], ["O", 0.766, 0.507, 0.433], ["O", 0.058, 0.2834, 0.9433], ["O", 0.6865, 0.0216, 0.4437], ["Si", 0.8954, 0.1197, 0.8141], ["O", 0.2703, 0.436, 0.2596], ["O", 0.9748, 0.8675, 0.7035], ["O", 0.3228, 0.6148, 0.3929], ["O", 0.4155, 0.2078, 0.8124], ["O", 0.3047, 0.2546, 0.1289], ["O", 0.6648, 0.9306, 0.9855], ["O", 0.4776, 0.0009, 0.8366], ["O", 0.9831, 0.5059, 0.4868], ["O", 0.1749, 0.1952, 0.7911], ["Si", 0.1883, 0.3243, 0.7557], ["Si", 0.7882, 0.6455, 0.6516], ["Si", 0.5809, 0.0649, 0.3622], ["O", 0.6043, 0.1766, 0.9305], ["O", 0.2824, 0.6352, 0.1848], ["O", 0.2022, 0.1101, 0.9992], ["O", 0.4239, 0.1145, 0.0106], ["O", 0.1016, 0.095, 0.2182], ["O", 0.6661, 0.3806, 0.3155], ["Si", 0.5309, 0.9465, 0.7268], ["Si", 0.9325, 0.7979, 0.8047], ["Si", 0.4649, 0.6565, 0.9175], ["Si", 0.4345, 0.9348, 0.2055], ["O", 0.221, 0.8168, 0.0545], ["O", 0.6769, 0.664, 0.3475], ["O", 0.4297, 0.2369, 0.5629], ["O", 0.0887, 0.0115, 0.6009], ["O", 0.6365, 0.5386, 0.1963], ["O", 0.7802, 0.8408, 0.3604], ["O", 0.3782, 0.4468, 0.5162], ["O", 0.0163, 0.8766, 0.1019], ["O", 0.1004, 0.1396, 0.4294], ["O", 0.8872, 0.2521, 0.8044], ["O", 0.1116, 0.6576, 0.0422], ["Si", 0.4139, 0.3413, 0.8325], ["Si", 0.8605, 0.4536, 0.5234], ["Ca", 0.9205, 0.0632, 0.1564], ["Si", 0.3745, 0.3513, 0.606], ["O", 0.8916, 0.0693, 0.6913], ["O", 0.654, 0.6624, 0.6859], ["O", 0.6659, 0.9382, 0.7603], ["O", 0.7974, 0.0692, 0.8868], ["O", 0.2614, 0.2263, 0.3315], ["O", 0.5535, 0.5796, 0.9922], ["O", 0.8909, 0.9499, 0.5147], ["Si", 0.2424, 0.5632, 0.2877], ["Si", 0.5843, 0.8338, 0.0273], ["O", 0.9273, 0.3917, 0.0875], ["O", 0.7993, 0.7152, 0.539], ["Si", 0.9429, 0.3486, 0.214], ["Si", 0.9628, 0.9746, 0.6268], ["Si", 0.9846, 0.5534, 0.3621], ["Si", 0.1172, 0.1664, 0.906], ["O", 0.7758, 0.5595, 0.0353], ["O", 0.0632, 0.3851, 0.7567], ["O", 0.1128, 0.5804, 0.3226], ["O", 0.8726, 0.6907, 0.752]]}, "run_times": ["r²SCAN and HSE06 on the channel's crystal in our DFT code (8 atoms): 8 s on 16 vCPUs (Intel Xeon).", "melt, quench and vibrations of the glass with PET-MAD, 6 runs (116 atoms): 1,632 to 4,626 s each on 4 vCPUs (AMD EPYC, Intel Xeon).", "r²SCAN relaxation of the glass in our DFT code, 6 runs (116 atoms): 121 to 606 s each on 16 vCPUs (AMD EPYC, Intel Xeon).", "levels of the glass in our DFT code, once with HSE06 and twice with dielectric-dependent PBE0, 6 runs (116 atoms): 192 to 542 s each on 16 vCPUs (AMD EPYC, Intel Xeon).", "melt and quench of the insulator on the channel with PET-MAD, 10 runs (290 atoms): 1,148 to 2,183 s each on 16 vCPUs (AMD EPYC, Intel Xeon).", "r²SCAN relaxation of the stack in our DFT code, 10 runs (386 atoms): 177 to 336 s each on 16 vCPUs (AMD EPYC, Intel Xeon)."]}